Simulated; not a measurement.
{"formula": "TmNiSb", "space_group": "F-43m", "property": "band gap", "method": {"name": "HSE06, without phonons or spin–orbit coupling, but for the values that name the coupling", "program": "our DFT code", "known_error": "In our tests on eight compounds of Cr, Fe, Co or Ni without moments, HSE06's gap was always wider than the measured one, by 0.5 to 2.3 eV, about as much as it lay above plain r²SCAN's."}, "notes": ["HSE06's band edges were sought on its k-mesh, at points where the ground state's bands lie at or near their edges, and where its own levels pointed to a narrower gap. So a place that symmetry doesn't fix is usually taken from those bands, and is only rough.", "Real 4f levels can lie within the gap, and absorb light below it.", "Coordinates of k are in the reciprocal axes of the conventional cell.", "The remaining notes are on the crystal's structure and ground state.", "Tm is calculated as trivalent, with its 4f electrons held in the core, so their moment and levels are left out. Its PAW file is pslibrary's, regenerated with an added f projector that was set by agreement with VASP.", "The ground state's values with spin–orbit coupling are our DFT code's without it, plus the changes that VASP finds in r²SCAN, since our DFT code can't add it with our PAW files that hold 4f electrons in the core."], "structure": {"cell": {"a": 6.247}, "sites": [["Tm", "4a", 0, 0, 0], ["Ni", "4c", 0.25, 0.25, 0.25], ["Sb", "4b", 0.5, 0.5, 0.5]], "relaxed_in": "r²SCAN", "starting_structure": "a measured one from the Crystallography Open Database"}, "values": {"band_gap_eV": 0.4, "gap_type": "indirect", "valence_top_at": "Γ", "conduction_bottom_at": "X", "least_direct_gap_eV": 1.52, "least_direct_gap_at": "near k = (0.15, 0.05, 0)", "band_gap_with_spin_orbit_eV": 0.39, "least_direct_gap_with_spin_orbit_eV": 1.45}, "measured": ["Measured: band gap 0.26 eV (polycrystal, 97% dense, Arrhenius fit of the intrinsic resistivity above 750 K)."], "ground_state": {"method": "r²SCAN", "program": "our DFT code", "energy_above_hull_meV_per_atom": 0, "band_gap_eV": 0.36, "band_gap_with_spin_orbit_eV": 0.35, "magnetic_order_without_4f_moments": "none"}, "notes_on_the_results": {"notes": ["The gap with spin–orbit coupling is HSE06's, less the 0.01 eV that the coupling takes from the gap in VASP's r²SCAN on this structure. That is only an estimate. The least direct gap with it is estimated in the same way. The coupling can't be added in our DFT code, since our PAW files with 4f electrons in the core are only scalar-relativistic."]}, "run_times": {"this_property": ["Our DFT code, HSE06 single point with band energies (3 atoms, 6×6×6 k-mesh, bands at 1 k-point): 18 s on 16 vCPUs (AMD EPYC)."]}}